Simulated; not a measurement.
{"formula": "Sc6ZnAs2", "space_group": "P-62m", "property": "magnetic ordering temperature, exchange couplings and magnons", "method": {"name": "r²SCAN linear response, with a classical Monte Carlo", "program": "The DFT code and UppASD 6.0.2"}, "notes": ["The spins are turned slightly, with all the electrons free to relax, and the energy is mapped on E = −Σ J e·e over pairs of unit vectors, so a positive J favours parallel spins.", "The Curie–Weiss temperature is much rougher than an ordering temperature, and can have the wrong sign where couplings compete.", "A coupling's neighbours are the number of such pairs that an atom of its first site has, on average.", "An element's sites are numbered as they come in the structure.", "The remaining notes are on the crystal's structure and ground state.", "r²SCAN can give a metal moments that are too large, or that the real one lacks, and can choose the wrong order."], "caution": "Some of these results are doubtful; see the notes after them.", "values": {"curie_temperature_K": 726, "mean_field_temperature_K": 1030, "curie_weiss_temperature_K": 1020, "model_keeps_the_order": true, "magnon_bandwidth_meV": 994, "spin_wave_stiffness_meV_Å2": 627, "exchange_stiffness_pJ_per_m": 8.5, "mean_spins_with_what_they_induce_μB": {"Sc1": 1.11, "Sc2": 0.96}, "chief_couplings": [{"pair": "Sc1–Sc2", "distance_Å": 3.16, "neighbours": 2, "J_meV": 39.9}, {"pair": "Sc1–Sc2", "distance_Å": 3.31, "neighbours": 4, "J_meV": 39.0}, {"pair": "Sc1–Sc2", "distance_Å": 5.38, "neighbours": 4, "J_meV": 5.4}, {"pair": "Sc2–Sc2", "distance_Å": 3.19, "neighbours": 2, "J_meV": 19.9}, {"pair": "Sc2–Sc2", "distance_Å": 3.98, "neighbours": 2, "J_meV": -4.8}, {"pair": "Sc2–Sc2", "distance_Å": 6.26, "neighbours": 8, "J_meV": -3.8}, {"pair": "Sc1–Sc1", "distance_Å": 3.83, "neighbours": 4, "J_meV": 9.6}, {"pair": "Sc1–Sc1", "distance_Å": 3.98, "neighbours": 2, "J_meV": 1.0}, {"pair": "Sc1–Sc1", "distance_Å": 6.59, "neighbours": 4, "J_meV": -5.5}]}, "structure": {"cell": {"a": 7.332, "c": 3.978}, "sites": [["Sc", "3f", 0.4136, 0, 0], ["Sc", "3g", 0.7488, 0, 0.5], ["Zn", "1a", 0, 0, 0], ["As", "2d", "1/3", "2/3", 0.5]], "relaxed_in": "r²SCAN", "starting_structure": "a calculated one from the Alexandria database"}, "ground_state": {"method": "r²SCAN", "program": "dft", "energy_above_hull_meV_per_atom": 30, "magnetic_order": "ferromagnetic"}, "notes_on_the_results": {"notes": ["In this calculation it is a metal. The moments on Zn (0.16 μB) and As (0.19 μB) count as induced, and not as spins. Induced moments are by Hirshfeld's partitioning.", "All of one atom's couplings add up to: Sc1 +258, Sc2 +275 meV. The model fades them out between 12 and 24 Å, and each sum is of the faded ones, though the chief couplings are given whole.", "In the model this order is stable against every small turn, so no spiral, canting or other order lies lower.", "Moments this small change their size as they turn, which the model leaves out, so the temperatures may be wrong by a factor of two or more.", "The magnons are from linear spin-wave theory without anisotropy. Their stiffness is the geometric mean of three principal values that run from 440 to 750 meV Å². The higher magnons would be broadened by the electrons' spin flips. The model holds these small moments at a fixed size, so its magnons may be far off.", "The response is on a k-mesh of 637 points, with a smearing of 0.1 eV.", "A metal's distant couplings converge slowly. In our test on 142 metals of up to 16 atoms, by the force theorem, a k-mesh 1.5 times as fine, with the couplings faded out by 36 Å, changed the mean-field temperature by a median 1%. It changed those stiffnesses and magnon speeds that we would give as values by a median 3%, and one in ten by over 14%, and it reversed the order's stability against small turns in 9 of the metals."]}, "run_times": {"this_property": ["r²SCAN single point (9 atoms, 112 k-points, spin-polarised, light settings): 23 s on 4 vCPUs (Intel Xeon).", "r²SCAN single point with exchange couplings (9 atoms, 637 k-points, spin-polarised): 18 min on 8 vCPUs (Intel Xeon).", "UppASD, classical Heisenberg Monte Carlo temperature scan with the model's ground state and spin waves (6 spins and 5,616 couplings per cell, supercells of some thousands of spins): 7.5 min on 4 vCPUs (AMD EPYC).", "Together these used 3.0 vCPU-hours."]}}